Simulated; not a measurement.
{"formula": "CaAl2Te4", "space_group": "Cccm", "property": "relaxed structure and formation energy", "method": {"name": "r²SCAN+rVV10", "program": "dft"}, "notes": ["A learned potential took the relaxation's first steps, and DFT finished it. No distortion of lower symmetry was looked for, except any that an order of spins or orbitals brings, so the crystal may be unstable against one.", "The values with spin–orbit coupling rest on a further run, with no atom moved. All the others leave it out.", "The hull is built from a list of measured and predicted phases of these elements, in the same method. Most of those were relaxed by a learned potential and then loosely by DFT, which in a few left the potential's cell as it was.", "A label such as Te1 counts that element's sites, in the structure's order.", "The formation energy is relative to fcc Ca, fcc Al and trigonal Te.", "The gap in r²SCAN+rVV10 is typically 20 to 30% too narrow, by our tests.", "With spin–orbit coupling a gap in r²SCAN+rVV10 is usually too narrow, so it needn't be nearer the real one than the gap without."], "structure": {"cell": {"a": 6.725, "b": 11.442, "c": 11.448}, "sites": [["Ca", "4a", 0, 0, 0.25], ["Al", "8l", 0.0013, 0.2594, 0], ["Te", "8k", 0.25, 0.25, 0.1769], ["Te", "8l", 0.2346, 0.9262, 0]], "relaxed_in": "r²SCAN+rVV10", "before_relaxation": {"source": "a calculated one from the Alexandria database", "space_group": "Cccm", "cell": {"a": 6.776, "b": 11.549, "c": 11.556}, "sites": [["Ca", "4a", 0, 0, 0.25], ["Al", "8l", 0.0018, 0.2601, 0], ["Te", "8k", 0.25, 0.25, 0.1774], ["Te", "8l", 0.2322, 0.9261, 0]]}}, "values": {"formation_energy_eV_per_atom": -0.918, "energy_above_hull_meV_per_atom": 8, "cohesive_energy_eV_per_atom": 3.73, "band_gap_eV": 1.75, "gap_is_direct": false, "least_direct_gap_eV": 1.93, "density_g_per_cm3": 4.56, "volume_Å3_per_atom": 31.46, "magnetic_order": "none", "formation_energy_with_spin_orbit_eV_per_atom": -0.908, "band_gap_with_spin_orbit_eV": 1.64, "least_direct_gap_with_spin_orbit_eV": 1.87, "dimensions_of_bonding": 3, "is_polar": false, "nearest_neighbours_Å": {"Al–Te": 2.62, "Ca–Te": 3.38}, "neighbours": {"Ca": "8 Te (4 at 3.38 and 4 at 3.42 Å)", "Al": "4 Te (1 at 2.62, 2 at 2.63 and 1 at 2.65 Å) [AlTe₄ tetrahedron, angles 100 to 118°]", "Te1": "2 Al at 2.63 Å (79° apart) and 2 Ca at 3.42 Å", "Te2": "2 Al at 2.62 and 2.65 Å (80° apart) and 2 Ca at 3.38 Å"}, "shortest_distances_of_other_pairs_Å": {"Al–Al": 3.35}, "lowest_mixture_of_other_formulas": [{"formula": "Al2Te3", "space_group": "P2_1/c", "share_of_atoms": 0.714, "formation_energy_eV_per_atom": -0.526, "structure_is_from": "the Materials Project"}, {"formula": "CaTe", "space_group": "Fm-3m", "share_of_atoms": 0.286, "formation_energy_eV_per_atom": -1.927, "structure_is_from": "the Materials Project"}], "energy_above_that_mixture_meV_per_atom": 8}, "notes_on_the_results": {"notes": ["Through its 8 Te, Ca shares edges with 2 Ca and 4 Al, and corners with 4 Ca and 8 Al. Through its 4 Te, Al shares edges with 2 Ca and 2 Al, and corners with 4 Ca.", "Another structure of this formula, one built by analogy with a form of BaAl₂Te₄, in space group P4/nbm, lies 1 meV per atom below the crystal, which counts as a tie, and has nearly the same volume.", "The relaxed crystal is itself among the listed phases, one built by analogy with a form of CaAl₂Se₄.", "No moments survive from a start with parallel spins.", "The band gap is indirect, from the zone-boundary point k = (0, 0, 0.5) to the zone-boundary point k = (0, 1, 0). The least direct gap lies at the zone-boundary point k = (0, 1, 0). Here k is in the reciprocal axes of the conventional cell."], "on_the_method": {"known_error": "On compounds with a large volume per atom in our tests, it missed measured formation enthalpies by 0.06 eV per atom and volumes by 1.7% on average. Its competing phases and elements may have used any of our builds. Put on one zero, their energies agreed within 0.13 meV per atom in nine of ten, but about one magnetic run in fifty ended in another state."}}, "run_times": {"relaxation_and_ground_state": ["The learned potential PET-MAD, first guess at the structure, which DFT may not use (14 atoms): 12 s on 4 vCPUs (AMD EPYC).", "r²SCAN+rVV10 single point, 2 runs (14 atoms): 8 s (18 k-points) and 17 s (24 k-points, spin-polarised) on 4 vCPUs (AMD EPYC).", "r²SCAN+rVV10 single point (14 atoms, 108 k-points): 10 s on 16 vCPUs (AMD EPYC).", "r²SCAN+rVV10 relaxation (14 atoms, 24 k-points, 5 steps): 10 s on 16 vCPUs (AMD EPYC).", "r²SCAN+rVV10 single point with band energies (14 atoms, 24 k-points, bands at 45 k-points): 10 s on 16 vCPUs (AMD EPYC).", "r²SCAN+rVV10 single point with band energies, 2 runs (14 atoms, 24 k-points): 19 s (bands at 17 k-points) and 23 s (bands at 19 k-points) on 4 vCPUs (AMD EPYC).", "r²SCAN+rVV10+SOC single point with band energies, 2 runs (14 atoms, 18 k-points): 12 s (with a search for the band edges over many further k-points) and 13 s (bands at 10 k-points) on 16 vCPUs (AMD EPYC).", "Together these used 20 vCPU-minutes."]}}